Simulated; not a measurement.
{"material": "amorphous SiO₂/largely crystalline HfO₂ with an oxide layer of Tl, at 10.9×10¹⁴ cations/cm²", "family": "thinner and thicker dipole layers between amorphous silica and largely crystalline hafnia", "design": {"dopant": "Tl", "codopant": null, "share": 50, "cations": 12}, "added_cations_1e14_per_cm2": {"Tl": 10.88}, "method": "Learned potentials made this structure. NEP89 quenched the two films, and PET-MAD relaxed them, and then, with every mass set to 25 u, melted the middle of the stack at 5000 K, held it at 3200 K for 4.5 ps, cooled it to 1400 K in 9 ps and then to 100 K, and relaxed it. r²SCAN at 500 eV (PAW, Γ point, dipole correction) then relaxed it for up to 12 steps, towards 0.12 eV/Å. Atoms tagged 0 stayed where the potentials put them, and those tagged 2 moved as one body. The undoped stacks' and crystalline oxides' values were calculated beforehand in the DFT code, with the same PAW files. A threshold shift is the vacuum step of a blank, which is the same stack with a layer of HfO₂, less this stack's. The blank's layer has as many cations as this one. What HSE06 adds to the blank is taken from a blank with eight. No cell was tested for whether bonds still join the silica to the hafnia.", "check_against_measurements": "At this dose the method failed its check. With La, Al and Y, mean shifts from the blank were 0.37 V off, where predicting no shift gives 0.29, though the three came out in the measured order. From the stack with no layer, which wasn't the check's zero, they were 0.20 V off. The measured values were interpolated or scaled from other doses, and the other elements and quantities are unchecked at this one. No measured shift was compared for Tl.", "limits": "There is no silicon channel, gate metal or fixed charge, and the layer was put at the interface by hand. The potentials have no explicit long-range electrostatics. PET-MAD's energies favour large dipoles more than r²SCAN's do, so it probably exaggerates differences between layers. The slab's free faces can set its gap. The melt's height is fixed by an assumed volume for each oxide, which the added thickness mostly repeats.", "note": "This is one small glass. Its step scatters from glass to glass by 0.6 to 1.2 V, depending on the layer, so only the mean of many is a prediction. A state's shares are as the DFT code divides it among the atoms, and another division would give other shares.", "zero_of_the_shifts": "The blank only adds HfO₂ to HfO₂, which should shift nothing, yet its vacuum step lies 0.41 ± 0.05 V from that of the stack with no layer, for an unknown cause. So the zero of these shifts is unsure by about that much, and those from the blank were mostly more negative than the measured ones.", "threshold_shift_of_all_cells_V": {"mean": -1.462, "standard_error": 0.076, "cells": 119, "mean_from_the_stack_with_no_layer": -1.042}, "r2SCAN": {"vacuum_step_hafnia_less_silica_eV": 1.341, "slab_gap_eV": 2.415, "highest_filled_state_shares": {"O": 0.66, "Si": 0.0, "Hf": 0.05, "Tl": 0.29}, "lowest_empty_state_shares": {"O": 0.29, "Si": 0.02, "Hf": 0.02, "Tl": 0.67}, "threshold_shift_V": -1.902, "largest_force_left_eV_per_angstrom": 0.088, "dopants": {"Tl": {"effective_coordination_number": 2.78, "oxygen_bond_angstrom": 2.468, "share_of_its_oxygens_on_Si": 0.21, "share_of_its_oxygens_on_Hf": 0.79}}, "Si_O_Si_bridges": 46, "oxygens_on_one_Si": 4, "O_O_bonds": 0}, "structure_from_the_learned_potentials": {"cell_angstrom": [10.5, 10.5, 31.0], "elements": "O O Si Si Si O O O Si O O Si O O Si O Si O Si Si O O O O O Si O Si O O O O Si O Si Si O O Si O O O O Si O O O O O O Si O O Si O O O O O O Si O Si O Si Si O O O Si Si O O O O O O O Hf O O Hf O Hf O Hf Hf O Hf O Hf Hf O O Hf O O O Hf O O O O O O Hf O O Hf O O Hf O O Hf O Hf O Hf O Hf Hf Hf O Hf O Hf O O O Hf O O O O O O O O O Hf O O Hf Tl Tl Tl O Tl O Tl Tl Tl Tl O O Tl O O Tl Tl Tl", "tags": "111000111001100110111010000111100000001000100111101011110011111010111000221111211121221112211211222122211221112111112111122122111212121122111112111111111111111111", "positions_angstrom": [[4.033, 9.308, 10.544], [9.493, 0.595, 10.999], [0.918, 6.605, 11.042], [5.177, 0.056, 7.088], [10.236, 8.836, 7.473], [8.065, 0.122, 8.787], [3.483, 3.521, 12.302], [1.765, 0.049, 10.747], [6.299, 0.758, 12.686], [1.141, 4.42, 7.867], [4.697, 5.555, 5.907], [1.91, 3.668, 11.909], [8.956, 2.67, 12.451], [2.021, 5.082, 5.502], [1.091, 3.98, 6.301], [4.956, 7.614, 12.925], [4.399, 8.966, 13.677], [6.965, 6.523, 7.05], [9.036, 9.977, 9.928], [4.862, 4.874, 9.716], [1.002, 6.379, 9.454], [5.476, 10.496, 8.65], [8.103, 6.653, 9.486], [4.266, 1.364, 6.688], [8.49, 2.088, 7.058], [3.159, 6.142, 6.033], [2.283, 10.496, 5.717], [4.894, 0.136, 10.117], [1.541, 5.264, 11.688], [1.634, 2.701, 10.543], [5.14, 6.244, 10.58], [9.384, 10.019, 6.677], [2.674, 8.983, 6.231], [4.204, 9.258, 6.808], [2.622, 1.268, 6.701], [8.585, 3.684, 6.714], [8.774, 4.814, 7.894], [2.877, 6.382, 7.62], [2.294, 1.341, 9.886], [6.706, 0.15, 6.481], [2.934, 7.616, 5.349], [1.292, 8.655, 7.062], [1.776, 7.928, 11.352], [8.154, 0.487, 7.208], [1.854, 2.555, 6.122], [8.29, 8.857, 10.83], [3.239, 4.755, 9.564], [5.431, 10.21, 13.552], [5.489, 3.686, 10.64], [9.471, 7.399, 7.281], [5.088, 3.576, 12.22], [7.084, 4.106, 6.123], [7.304, 6.749, 12.015], [9.28, 1.101, 12.614], [6.122, 0.413, 11.114], [4.088, 8.747, 15.224], [10.009, 3.853, 5.868], [5.543, 4.683, 8.27], [3.016, 9.468, 12.927], [9.867, 6.786, 11.488], [8.4, 7.26, 10.947], [5.547, 5.002, 12.892], [2.612, 9.303, 11.359], [2.164, 1.002, 8.26], [5.712, 6.436, 12.109], [2.068, 5.464, 8.683], [10.418, 0.557, 13.586], [3.889, 1.414, 10.186], [5.761, 2.289, 12.928], [8.352, 6.4, 7.913], [6.032, 5.204, 6.797], [10.206, 9.215, 9.054], [9.399, 3.286, 24.007], [1.893, 10.147, 23.388], [1.957, 1.65, 21.886], [5.119, 9.253, 18.302], [7.195, 8.987, 21.814], [1.638, 10.37, 16.293], [3.336, 8.547, 23.836], [2.344, 3.126, 19.847], [10.2, 5.056, 22.07], [1.167, 10.099, 18.244], [9.978, 8.63, 25.651], [5.947, 3.634, 22.837], [1.924, 1.552, 25.313], [3.105, 1.51, 23.65], [6.179, 7.243, 21.65], [9.372, 5.437, 18.087], [8.72, 1.801, 19.968], [4.153, 3.329, 23.802], [8.71, 1.368, 23.802], [3.553, 8.582, 19.899], [2.694, 8.715, 18.025], [6.834, 4.703, 24.547], [5.994, 0.06, 22.573], [2.967, 0.872, 18.202], [9.79, 6.98, 23.766], [7.236, 7.693, 25.578], [5.961, 6.567, 24.626], [5.444, 0.733, 16.754], [9.904, 10.122, 23.511], [1.529, 3.502, 23.513], [2.005, 8.598, 25.466], [6.82, 1.945, 23.37], [7.118, 0.901, 20.826], [0.65, 6.873, 25.226], [1.747, 6.762, 23.528], [4.636, 1.823, 21.975], [8.814, 4.982, 20.308], [5.098, 5.617, 22.717], [1.916, 4.978, 25.536], [3.821, 10.0, 16.859], [2.13, 10.163, 20.235], [7.884, 0.92, 18.294], [0.549, 0.002, 21.667], [7.437, 6.456, 20.296], [8.744, 5.19, 23.768], [0.018, 8.494, 17.772], [0.515, 6.633, 18.282], [5.031, 2.096, 19.222], [1.126, 6.885, 21.537], [3.047, 5.123, 23.827], [0.536, 3.335, 25.207], [2.416, 5.093, 21.742], [8.406, 8.49, 24.173], [9.92, 1.37, 25.495], [6.067, 0.459, 19.051], [2.08, 6.984, 19.727], [1.733, 5.456, 17.24], [7.403, 10.283, 24.171], [3.392, 1.433, 20.256], [9.94, 5.161, 25.548], [7.677, 4.318, 22.015], [5.42, 8.338, 23.389], [7.495, 6.794, 23.205], [2.988, 8.125, 21.888], [3.966, 6.714, 24.888], [4.332, 10.471, 24.074], [4.964, 7.219, 20.078], [9.605, 1.513, 21.924], [1.114, 3.559, 21.474], [4.777, 10.141, 20.691], [10.337, 0.502, 19.604], [0.712, 10.22, 25.101], [6.404, 6.919, 18.045], [8.014, 3.852, 17.05], [2.807, 5.94, 15.258], [10.199, 6.5, 20.114], [2.189, 1.498, 14.383], [7.816, 0.482, 13.123], [7.652, 10.31, 16.073], [4.7, 2.935, 16.908], [8.607, 8.732, 19.742], [9.07, 3.114, 10.133], [10.197, 3.359, 20.036], [0.105, 8.629, 21.418], [3.814, 5.027, 19.352], [1.072, 3.254, 13.177], [7.766, 3.492, 19.358], [0.959, 3.169, 17.702], [0.379, 8.966, 14.8], [9.589, 4.405, 13.873]]}, "structure_after_r2SCAN": {"cell_angstrom": [10.5, 10.5, 31.0], "elements": "O O Si Si Si O O O Si O O Si O O Si O Si O Si Si O O O O O Si O Si O O O O Si O Si Si O O Si O O O O Si O O O O O O Si O O Si O O O O O O Si O Si O Si Si O O O Si Si O O O O O O O Hf O O Hf O Hf O Hf Hf O Hf O Hf Hf O O Hf O O O Hf O O O O O O Hf O O Hf O O Hf O O Hf O Hf O Hf O Hf Hf Hf O Hf O Hf O O O Hf O O O O O O O O O Hf O O Hf Tl Tl Tl O Tl O Tl Tl Tl Tl O O Tl O O Tl Tl Tl", "tags": "111000111001100110111010000111100000001000100111101011110011111010111000221111211121221112211211222122211221112111112111122122111212121122111112111111111111111111", "positions_angstrom": [[3.873, 9.116, 10.289], [9.426, 0.633, 10.978], [0.886, 6.472, 11.096], [5.177, 0.056, 7.088], [10.236, 8.836, 7.473], [8.065, 0.122, 8.787], [3.467, 3.465, 12.291], [1.67, -0.097, 10.672], [6.206, 0.545, 12.717], [1.141, 4.42, 7.867], [4.697, 5.555, 5.907], [1.871, 3.516, 11.996], [8.982, 2.55, 12.656], [2.021, 5.082, 5.502], [1.091, 3.98, 6.301], [4.935, 7.508, 12.834], [4.329, 8.811, 13.628], [6.965, 6.523, 7.05], [9.034, 9.972, 9.934], [4.838, 4.785, 9.71], [1.02, 6.35, 9.492], [5.476, 10.496, 8.65], [8.083, 6.668, 9.469], [4.266, 1.364, 6.688], [8.49, 2.088, 7.058], [3.159, 6.142, 6.033], [2.283, 10.496, 5.717], [4.799, -0.045, 10.093], [1.433, 5.092, 11.71], [1.599, 2.579, 10.606], [5.149, 6.134, 10.565], [9.384, 10.019, 6.677], [2.674, 8.983, 6.231], [4.204, 9.258, 6.808], [2.622, 1.268, 6.701], [8.585, 3.684, 6.714], [8.774, 4.814, 7.894], [2.877, 6.382, 7.62], [2.243, 1.242, 9.917], [6.706, 0.15, 6.481], [2.934, 7.616, 5.349], [1.292, 8.655, 7.062], [1.739, 7.79, 11.455], [8.154, 0.487, 7.208], [1.854, 2.555, 6.122], [8.337, 8.827, 10.84], [3.22, 4.699, 9.53], [5.403, 10.042, 13.703], [5.436, 3.55, 10.588], [9.471, 7.399, 7.281], [5.061, 3.439, 12.186], [7.084, 4.106, 6.123], [7.295, 6.691, 11.992], [9.225, 0.959, 12.652], [5.959, 0.069, 11.185], [3.824, 8.38, 15.058], [10.009, 3.853, 5.868], [5.543, 4.683, 8.27], [3.103, 9.476, 12.753], [9.829, 6.677, 11.476], [8.395, 7.227, 10.95], [5.612, 4.852, 12.827], [2.553, 9.169, 11.266], [2.164, 1.002, 8.26], [5.718, 6.316, 12.092], [2.068, 5.464, 8.683], [10.328, 0.253, 13.543], [3.831, 1.253, 10.25], [5.702, 2.107, 12.84], [8.352, 6.4, 7.913], [6.032, 5.204, 6.797], [10.206, 9.215, 9.054], [9.016, 2.303, 24.04], [1.511, 9.163, 23.421], [1.549, 0.653, 21.927], [4.741, 8.263, 18.307], [6.806, 8.019, 21.821], [1.256, 9.55, 16.316], [2.953, 7.564, 23.87], [1.928, 2.12, 19.896], [9.806, 4.086, 22.099], [0.77, 9.157, 18.257], [9.595, 7.647, 25.684], [5.59, 2.673, 22.937], [1.541, 0.568, 25.346], [2.722, 0.527, 23.683], [5.812, 6.283, 21.687], [9.052, 4.464, 18.044], [8.329, 0.831, 20.019], [3.77, 2.345, 23.836], [8.328, 0.384, 23.835], [3.152, 7.595, 19.906], [2.316, 7.778, 17.992], [6.452, 3.719, 24.58], [5.602, -0.915, 22.625], [2.591, -0.068, 18.255], [9.407, 5.997, 23.799], [6.854, 6.71, 25.611], [5.578, 5.583, 24.659], [5.106, -0.14, 16.936], [9.522, 9.138, 23.545], [1.146, 2.519, 23.546], [1.622, 7.615, 25.5], [6.432, 0.964, 23.415], [6.725, -0.051, 20.884], [0.268, 5.89, 25.26], [1.365, 5.779, 23.561], [4.201, 0.766, 22.044], [8.429, 4.013, 20.341], [4.712, 4.642, 22.751], [1.534, 3.994, 25.569], [3.463, 9.142, 16.933], [1.728, 9.169, 20.241], [7.51, -0.071, 18.37], [0.156, -0.988, 21.709], [7.056, 5.481, 20.306], [8.361, 4.207, 23.801], [-0.341, 7.553, 17.749], [0.16, 5.691, 18.278], [4.648, 1.115, 19.342], [0.744, 5.905, 21.558], [2.665, 4.14, 23.86], [0.153, 2.352, 25.24], [2.028, 4.099, 21.762], [8.024, 7.506, 24.206], [9.537, 0.386, 25.528], [5.679, -0.535, 19.118], [1.713, 6.004, 19.73], [1.357, 4.523, 17.193], [7.021, 9.3, 24.204], [2.987, 0.431, 20.324], [9.558, 4.177, 25.581], [7.291, 3.333, 22.028], [5.038, 7.355, 23.422], [7.109, 5.813, 23.236], [2.589, 7.151, 21.906], [3.583, 5.73, 24.921], [3.949, 9.487, 24.108], [4.589, 6.27, 20.115], [9.234, 0.55, 21.962], [0.703, 2.556, 21.521], [4.39, 9.144, 20.698], [9.937, -0.483, 19.64], [0.329, 9.236, 25.134], [5.983, 5.927, 18.088], [7.699, 2.891, 17.056], [2.956, 5.021, 15.668], [9.833, 5.506, 20.108], [1.89, 0.989, 14.532], [7.746, 0.333, 13.06], [7.326, 9.703, 16.108], [4.322, 2.067, 17.179], [8.238, 7.739, 19.744], [8.691, 3.215, 10.448], [9.797, 2.38, 20.067], [-0.287, 7.638, 21.448], [3.586, 3.983, 19.781], [1.129, 3.07, 13.304], [7.397, 2.535, 19.33], [0.605, 2.257, 17.771], [-0.056, 8.413, 14.762], [9.706, 4.167, 14.278]]}, "run_times": ["melt and quench of 2 cells with the learned potential PET-MAD, 64 runs (162 atoms): 2,665 to 5,609 s each on 4 vCPUs (AMD EPYC, Intel Xeon).", "r²SCAN relaxation, 119 runs (162 atoms): 107 to 829 s each on 16 vCPUs (AMD EPYC, Intel Xeon).", "HSE06 single point, 4 runs (162 atoms): 426 to 900 s each on 16 vCPUs (AMD EPYC, Intel Xeon)."]}